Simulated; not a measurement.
{"formula": "CaMg2RuH8", "space_group": "P-3m1", "property": "refractive index and optical absorption", "method": {"name": "r²SCAN by independent particles, moved to HSE06's gap, without excitons, local fields, phonons or spin–orbit coupling", "program": "dft", "known_error": "In our tests on 54 crystals with direct gaps over 1.2 eV, it missed the refractive index measured below the gap by 3% on average, while Abbe numbers were about a quarter too high, and absorption near the edge was often only half the measured."}, "notes": ["If this gap lies between the filled and the empty d levels of Ru, excitations within that shell can absorb light far below it.", "The onsets share the error of HSE06's gap. In our tests on 13 compounds of Ru, Rh or Os without moments, to which it gave under 2.3 eV, HSE06's gap was always wider than the measured one, by 0.35 eV on average.", "The remaining notes are on the crystal's structure and ground state.", "The gap in r²SCAN is typically 20 to 30% too narrow, by our tests."], "values": {"refractive_index_at_long_wavelengths": 2.07, "electronic_permittivity": 4.27, "refractive_index_at_589_nm": 2.12, "refractive_index_at_589_nm_by_polarisation": {"across c": 2.13, "along c": 2.11}, "birefringence_at_long_wavelengths": 0.025, "birefringence_at_589_nm": 0.027, "abbe_number": 26, "onset_of_direct_absorption_at_1_per_μm_eV": 4.83, "onset_above_band_gap_eV": 1.16, "onset_of_direct_absorption_at_10_per_μm_eV": 5.07, "direct_absorption_at_589_nm_per_μm": 0, "efficiency_of_an_ideal_solar_cell_0.5_μm_thick_by_direct_absorption_percent": 0.0}, "structure": {"cell": {"a": 4.582, "c": 6.276}, "sites": [["Ca", "1a", 0, 0, 0], ["Mg", "2d", "1/3", "2/3", 0.3644], ["Ru", "1b", 0, 0, 0.5], ["H", "2d", "1/3", "2/3", 0.0643], ["H", "6i", 0.1683, 0.8317, 0.6613]], "relaxed_in": "r²SCAN", "starting_structure": "a calculated one, made by putting other elements into a structure from the Materials Project or the Crystallography Open Database and relaxing it with the learned potential PET-OMat"}, "ground_state": {"method": "r²SCAN", "program": "dft", "energy_above_hull_meV_per_atom": 20, "magnetic_order": "none"}, "notes_on_the_results": {"notes": ["Every transition is moved up by 0.95 eV, which makes the least direct gap 4.52 eV, as in HSE06. The band gap in HSE06 is 3.67 eV, and without phonons nothing is absorbed between the two.", "The transition across r²SCAN's least direct gap, at M, is forbidden or nearly so: its Kane energy 2|p|²/m is under 0.01 eV. The first transition at that point whose mean Kane energy is 1 eV or more lies 0.83 eV higher.", "Direct absorption that is under 1 per μm, but can still matter in a thick piece, begins at the least direct gap of 4.52 eV.", "Some polarisation reaches 1 per μm at 4.70 eV, and at 4.99 eV all of them do, a spread of 0.29 eV. By axis, it is first reached at 4.99 eV across c and 4.70 eV along c.", "Up to 12 eV, the mean ε₂, smoothed by 0.1 eV, has peaks of 6.6 at 6.8 eV, 6.6 at 7.8 eV, 5.9 at 9.0 eV and 5.9 at 10.2 eV."]}, "run_times": {"this_property": ["HSE06 single point with band energies (12 atoms, 100 k-points, bands at 3 k-points): 21 s on 16 vCPUs (Intel Xeon).", "r²SCAN single point with independent-particle optics (12 atoms, 144 k-points, 66 bands, k·p interpolation between the k-points): 46 s on 4 vCPUs (Intel Xeon).", "r²SCAN single point with independent-particle optics (12 atoms, 144 k-points, 1 k-point for the optics, 29 empty bands): 11 s on 4 vCPUs (Intel Xeon).", "Together these used 9.4 vCPU-minutes."]}}